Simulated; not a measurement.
{"series": "NH*, on the clean faces of conductors", "what_changes": "the face", "about": "These values are gathered from the members' own records, and the series may have further members that aren't given here. A pair of members is compared in the methods that have both. The methods disagree on it if two put it in opposite orders, each by more than any stated margin, and it's otherwise too close to tell if one is within that margin. Signs are counted likewise. A percentage is null where the mean size is within the margin. Agreement between methods doesn't show that they're right.", "quantities": [{"quantity": "the energy of NH3(g) → NH* + H2(g), in eV", "methods_and_checks": ["Plane-wave PAW DFT. rev-vdW-DF2 made the structures and vibrations, from starts that learned potentials proposed, and r²SCAN+rVV10, optB88-vdW and RPBE are single points on those structures. optB88-vdW is close kin to rev-vdW-DF2, so their agreement shows little, and RPBE has no dispersion, so it binds large fragments too weakly. A star marks what is adsorbed. Each fragment is alone in its cell on a clean face, where a film that grows is crowded and rough. Energies are electronic, with no zero-point energy unless they say so. Against 9 binding energies of H, O and small molecules on Ru, Rh and Ir, derived from measurements, the mean absolute error was 0.33 eV (29% of the mean size) in rev-vdW-DF2, 0.49 (43%) in r²SCAN+rVV10, 0.33 (29%) in optB88-vdW and 0.29 (25%) in RPBE. In rev-vdW-DF2, all of them were too strong. RPBE's error is mostly that of NH₃ and two alkanes, which it binds too weakly or not at all. In rev-vdW-DF2, 7 differences between them of over 0.2 eV (0.61 on average) were 25% off, and 100% had the right sign. So rev-vdW-DF2 missed our pass mark (0.2 eV and 25%, with differences under 50% off and 85% right in sign). Trends between faces are barely tested. No measured case had a halogen, a precursor or a large ligand, or was on Mo or a compound."], "members": [{"member": "Al₃Sc(111)", "rev-vdW-DF2": -1.2, "r²SCAN+rVV10": -1.24, "optB88-vdW": -1.31, "RPBE": -0.71}, {"member": "Al₃Ta(110)", "rev-vdW-DF2": -0.91, "r²SCAN+rVV10": -0.91, "optB88-vdW": -1.03, "RPBE": -0.43}, {"member": "Al₃Ti(110)", "rev-vdW-DF2": -1.08, "r²SCAN+rVV10": -1.08, "optB88-vdW": -1.2, "RPBE": -0.58}, {"member": "C49-TiSi₂(021)", "rev-vdW-DF2": -0.88, "r²SCAN+rVV10": -0.83, "optB88-vdW": -0.94, "RPBE": -0.35}, {"member": "C54-TiSi₂(111)", "rev-vdW-DF2": -0.49, "r²SCAN+rVV10": -0.44, "optB88-vdW": -0.54, "RPBE": 0.02}, {"member": "C54-TiSi₂(131)", "rev-vdW-DF2": -1.26, "r²SCAN+rVV10": -1.32, "optB88-vdW": -1.33, "RPBE": -0.79}, {"member": "Co(0001)", "rev-vdW-DF2": -0.36, "r²SCAN+rVV10": -0.19, "optB88-vdW": -0.36, "RPBE": 0.23}, {"member": "CoAl(110)", "rev-vdW-DF2": -0.51, "r²SCAN+rVV10": -0.53, "optB88-vdW": -0.55, "RPBE": 0.03}, {"member": "CoSi(100)", "rev-vdW-DF2": -0.11, "r²SCAN+rVV10": -0.1, "optB88-vdW": -0.19, "RPBE": 0.37}, {"member": "CoSi₂(110)", "rev-vdW-DF2": -0.67, "r²SCAN+rVV10": -0.73, "optB88-vdW": -0.75, "RPBE": -0.26}, {"member": "CoSi₂(111)", "rev-vdW-DF2": 0.29, "r²SCAN+rVV10": 0.42, "optB88-vdW": 0.21, "RPBE": 0.66}, {"member": "CsCl-type RuSi(110)", "rev-vdW-DF2": -0.1, "r²SCAN+rVV10": -0.12, "optB88-vdW": -0.13, "RPBE": 0.49}, {"member": "Cu(111)", "rev-vdW-DF2": 0.68, "r²SCAN+rVV10": 0.55, "optB88-vdW": 0.66, "RPBE": 1.18}, {"member": "D0₂₃-ZrAl₃(110)", "rev-vdW-DF2": -1.07, "r²SCAN+rVV10": -1.08, "optB88-vdW": -1.19, "RPBE": -0.6}, {"member": "HfN(100)", "rev-vdW-DF2": -0.12, "r²SCAN+rVV10": -0.35, "optB88-vdW": -0.34, "RPBE": 0.0}, {"member": "Ir(100)", "rev-vdW-DF2": -0.28, "r²SCAN+rVV10": -0.33, "optB88-vdW": -0.24, "RPBE": 0.27}, {"member": "Ir(111)", "rev-vdW-DF2": -0.21, "r²SCAN+rVV10": -0.24, "optB88-vdW": -0.19, "RPBE": 0.3}, {"member": "Ir(211)", "rev-vdW-DF2": -0.43, "r²SCAN+rVV10": -0.44, "optB88-vdW": -0.43, "RPBE": -0.05}, {"member": "IrAl(110)", "rev-vdW-DF2": -0.12, "r²SCAN+rVV10": -0.13, "optB88-vdW": -0.2, "RPBE": 0.4}, {"member": "IrSi(011)", "rev-vdW-DF2": 0.5, "r²SCAN+rVV10": 0.42, "optB88-vdW": 0.52, "RPBE": 0.92}, {"member": "Mo(110)", "rev-vdW-DF2": -1.45, "r²SCAN+rVV10": -1.52, "optB88-vdW": -1.49, "RPBE": -0.97}, {"member": "Mo(111)", "rev-vdW-DF2": -0.93, "r²SCAN+rVV10": -0.93, "optB88-vdW": -0.92, "RPBE": -0.33}, {"member": "Mo(321)", "rev-vdW-DF2": -1.36, "r²SCAN+rVV10": -1.45, "optB88-vdW": -1.37, "RPBE": -0.9}, {"member": "Mo₃Si(110)", "rev-vdW-DF2": -0.38, "r²SCAN+rVV10": -0.28, "optB88-vdW": -0.42, "RPBE": 0.12}, {"member": "Mo₅Si₃(110)", "rev-vdW-DF2": -0.91, "r²SCAN+rVV10": -0.91, "optB88-vdW": -0.94, "RPBE": -0.4}, {"member": "NbSi₂(10-12)", "note": "It moves an atom of the slab by 0.77 Å, so it doesn't simply lie on the face as that was cut.", "rev-vdW-DF2": -1.03, "r²SCAN+rVV10": -1.01, "optB88-vdW": -1.13, "RPBE": -0.51}, {"member": "Ni(111)", "rev-vdW-DF2": -0.25, "r²SCAN+rVV10": -0.22, "optB88-vdW": -0.26, "RPBE": 0.28}, {"member": "NiAl(100)", "rev-vdW-DF2": -0.92, "r²SCAN+rVV10": -0.86, "optB88-vdW": -1.09, "RPBE": -0.52}, {"member": "NiAl(110)", "rev-vdW-DF2": -0.32, "r²SCAN+rVV10": -0.35, "optB88-vdW": -0.42, "RPBE": 0.18}, {"member": "NiSi₂(111)", "rev-vdW-DF2": 0.39, "r²SCAN+rVV10": 0.58, "optB88-vdW": 0.28, "RPBE": 0.8}, {"member": "Ni₂Al₃(10-11)", "rev-vdW-DF2": -1.26, "r²SCAN+rVV10": -1.33, "optB88-vdW": -1.37, "RPBE": -0.84}, {"member": "Pt(111)", "rev-vdW-DF2": 0.19, "r²SCAN+rVV10": 0.06, "optB88-vdW": 0.23, "RPBE": 0.77}, {"member": "PtSi(011)", "note": "It moves an atom of the slab by 1.4 Å, so it doesn't simply lie on the face as that was cut.", "rev-vdW-DF2": 0.24, "r²SCAN+rVV10": 0.17, "optB88-vdW": 0.13, "RPBE": 0.57}, {"member": "Rh(100)", "rev-vdW-DF2": -0.46, "r²SCAN+rVV10": -0.54, "optB88-vdW": -0.44, "RPBE": 0.1}, {"member": "Rh(111)", "rev-vdW-DF2": -0.25, "r²SCAN+rVV10": -0.28, "optB88-vdW": -0.24, "RPBE": 0.26}, {"member": "Rh(211)", "rev-vdW-DF2": -0.24, "r²SCAN+rVV10": -0.26, "optB88-vdW": -0.23, "RPBE": 0.25}, {"member": "RhAl(110)", "rev-vdW-DF2": -0.24, "r²SCAN+rVV10": -0.29, "optB88-vdW": -0.33, "RPBE": 0.25}, {"member": "Ru(0001)", "rev-vdW-DF2": -0.81, "r²SCAN+rVV10": -0.86, "optB88-vdW": -0.8, "RPBE": -0.26}, {"member": "Ru(10-11)", "rev-vdW-DF2": -0.98, "r²SCAN+rVV10": -1.03, "optB88-vdW": -0.95, "RPBE": -0.41}, {"member": "Ru(10-15)", "rev-vdW-DF2": -0.7, "r²SCAN+rVV10": -0.7, "optB88-vdW": -0.66, "RPBE": -0.21}, {"member": "RuAl(100)", "rev-vdW-DF2": -0.24, "r²SCAN+rVV10": -0.14, "optB88-vdW": -0.35, "RPBE": 0.18}, {"member": "RuAl(110)", "rev-vdW-DF2": -0.56, "r²SCAN+rVV10": -0.63, "optB88-vdW": -0.6, "RPBE": -0.01}, {"member": "ScSi(010)", "rev-vdW-DF2": -0.46, "r²SCAN+rVV10": -0.4, "optB88-vdW": -0.54, "RPBE": -0.01}, {"member": "TaSi₂(10-12)", "note": "It moves an atom of the slab by 0.77 Å, so it doesn't simply lie on the face as that was cut.", "rev-vdW-DF2": -1.12, "r²SCAN+rVV10": -1.13, "optB88-vdW": -1.23, "RPBE": -0.6}, {"member": "TiN(100)", "rev-vdW-DF2": 0.63, "r²SCAN+rVV10": 0.51, "optB88-vdW": 0.45, "RPBE": 0.78}, {"member": "TiSi(210)", "rev-vdW-DF2": -0.94, "r²SCAN+rVV10": -0.93, "optB88-vdW": -1.0, "RPBE": -0.41}, {"member": "Ti₅Si₃(0001)", "note": "It has no spin in r²SCAN+rVV10, which would make the slab a stronger magnet. Its energy includes rev-vdW-DF2's change with spin less the clean slab's, of -0.02 eV. It had the program's warning on its electronic state: unconfirmed state.", "rev-vdW-DF2": -2.04, "r²SCAN+rVV10": -2.1, "optB88-vdW": -2.06, "RPBE": -1.42}, {"member": "W(110)", "rev-vdW-DF2": -1.6, "r²SCAN+rVV10": -1.72, "optB88-vdW": -1.6, "RPBE": -1.11}, {"member": "ZrSi₂(021)", "rev-vdW-DF2": -1.02, "r²SCAN+rVV10": -0.97, "optB88-vdW": -1.09, "RPBE": -0.49}, {"member": "hexagonal MoSi₂(10-11)", "rev-vdW-DF2": -0.66, "r²SCAN+rVV10": -0.64, "optB88-vdW": -0.73, "RPBE": -0.18}, {"member": "tetragonal MoSi₂(110)", "rev-vdW-DF2": -0.9, "r²SCAN+rVV10": -0.95, "optB88-vdW": -0.93, "RPBE": -0.4}, {"member": "tetragonal MoSi₂(112)", "rev-vdW-DF2": -0.6, "r²SCAN+rVV10": -0.6, "optB88-vdW": -0.67, "RPBE": -0.12}, {"member": "β-Mo₂N(001)", "rev-vdW-DF2": -0.87, "r²SCAN+rVV10": -0.77, "optB88-vdW": -0.9, "RPBE": -0.29}, {"member": "γ-TiAl(110)", "rev-vdW-DF2": -1.08, "r²SCAN+rVV10": -1.08, "optB88-vdW": -1.16, "RPBE": -0.51}, {"member": "δ-Ni₂Si(100)", "rev-vdW-DF2": 0.09, "r²SCAN+rVV10": 0.07, "optB88-vdW": 0.05, "RPBE": 0.51}, {"member": "ε-TaN(10-11)", "rev-vdW-DF2": -1.63, "r²SCAN+rVV10": -1.71, "optB88-vdW": -1.73, "RPBE": -1.2}, {"member": "η₂-CuAl(001)", "rev-vdW-DF2": -0.33, "r²SCAN+rVV10": -0.17, "optB88-vdW": -0.52, "RPBE": 0.03}, {"member": "θ-CuAl₂(001)", "rev-vdW-DF2": -1.33, "r²SCAN+rVV10": -1.43, "optB88-vdW": -1.46, "RPBE": -0.96}, {"member": "θ-CuAl₂(101)", "rev-vdW-DF2": -0.68, "r²SCAN+rVV10": -0.66, "optB88-vdW": -0.8, "RPBE": -0.29}], "agreement": {"margin": 0.05, "all methods but RPBE": {"on_each_member's_sign": {"agree": 58, "disagree": 0, "too_close_to_tell": 1}, "on_each_pair's_order": {"agree": 1521, "disagree": 43, "too_close_to_tell": 147}}, "all methods": {"on_each_member's_sign": {"agree": 37, "disagree": 14, "too_close_to_tell": 8}, "on_each_pair's_order": {"agree": 1503, "disagree": 50, "too_close_to_tell": 158}}, "r²SCAN+rVV10 against rev-vdW-DF2": {"on_each_member's_sign": {"agree": 59, "disagree": 0}, "on_each_pair's_order": {"agree": 1557, "disagree": 21, "too_close_to_tell": 133}, "mean_difference": -0.0134, "mean_absolute_difference_as_percent_of_the_mean_size": 8.3, "mean_absolute_difference_in_changes_between_members_as_percent_of_their_mean_size": 12.8}, "optB88-vdW against rev-vdW-DF2": {"on_each_member's_sign": {"agree": 58, "disagree": 0, "too_close_to_tell": 1}, "on_each_pair's_order": {"agree": 1568, "disagree": 10, "too_close_to_tell": 133}, "mean_difference": -0.059, "mean_absolute_difference_as_percent_of_the_mean_size": 9.6, "mean_absolute_difference_in_changes_between_members_as_percent_of_their_mean_size": 10.4}, "RPBE against rev-vdW-DF2": {"on_each_member's_sign": {"agree": 38, "disagree": 14, "too_close_to_tell": 7}, "on_each_pair's_order": {"agree": 1556, "disagree": 17, "too_close_to_tell": 138}, "mean_difference": 0.477, "mean_absolute_difference_as_percent_of_the_mean_size": 68.1, "mean_absolute_difference_in_changes_between_members_as_percent_of_their_mean_size": 14.2}}}]}